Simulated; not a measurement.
{"formula": "Ca2Rh5AgSi2", "space_group": "P4/mbm", "property": "Bader charges", "method": {"name": "r²SCAN, with Bader's analysis of the density", "program": "our DFT code", "known_error": "In our tests on over 100 crystals, our DFT code's and VASP's mean charges of an element differed by 0.01 e in the median, and by about 0.3 e at most, in perchlorates, where our DFT code's match a calculation with all the electrons."}, "notes": ["A Bader charge is not an oxidation state: in a salt it's usually smaller, and in an alloy it also counts how the atoms share the space.", "Our own script averages the atoms' charges, and gives any maximum of the density on a bond between two like atoms of a non-metal or metalloid to those atoms.", "Electrons between the atoms, as in an electride, count as an atom's unless the density has a maximum there."], "values": {"mean_charges_e": {"Ca": 1.35, "Rh": -0.87, "Ag": -0.16, "Si": 0.9}, "mean_basin_volumes_Å3": {"Ca": 12.2, "Rh": 20.2, "Ag": 18.2, "Si": 10.1}}, "structure": {"cell": {"a": 9.956, "c": 3.303}, "sites": [["Ca", "4g", 0.174, 0.674, 0], ["Rh", "2c", 0, 0.5, 0.5], ["Rh", "8j", 0.069, 0.2174, 0.5], ["Ag", "2a", 0, 0, 0], ["Si", "4g", 0.3739, 0.8739, 0]], "relaxed_in": "r²SCAN", "starting_structure": "a calculated one from the Alexandria database"}, "ground_state": {"method": "r²SCAN", "program": "our DFT code", "energy_above_hull_meV_per_atom": 68, "magnetic_order": "none"}, "run_times": {"this_property": ["Our DFT code, r²SCAN single point with Bader charges (20 atoms, 288 k-points): 39 s on 16 vCPUs (Intel Xeon)."]}}